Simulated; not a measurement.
{"material": "amorphous SiO₂/largely crystalline HfO₂ with an oxide layer of 50% Ge and 50% Lu, at 10.9×10¹⁴ cations/cm²", "family": "thinner and thicker dipole layers between amorphous silica and largely crystalline hafnia", "design": {"dopant": "Ge", "codopant": "Lu", "share": 50, "cations": 12}, "added_cations_1e14_per_cm2": {"Ge": 5.44, "Lu": 5.44}, "method": "Learned potentials made this structure. NEP89 quenched the two films, and PET-MAD relaxed them, and then, with every mass set to 25 u, melted the middle of the stack at 5000 K, held it at 3200 K for 4.5 ps, cooled it to 1400 K in 9 ps and then to 100 K, and relaxed it. r²SCAN at 500 eV (PAW, Γ point, dipole correction) then relaxed it for up to 12 steps, towards 0.12 eV/Å. Atoms tagged 0 stayed where the potentials put them, and those tagged 2 moved as one body. The undoped stacks' and crystalline oxides' values were calculated beforehand in the DFT code, with the same PAW files. A threshold shift is the vacuum step of a blank, which is the same stack with a layer of HfO₂, less this stack's. The blank's layer has as many cations as this one. What HSE06 adds to the blank is taken from a blank with eight. No cell was tested for whether bonds still join the silica to the hafnia.", "check_against_measurements": "At this dose the method failed its check. With La, Al and Y, mean shifts from the blank were 0.37 V off, where predicting no shift gives 0.29, though the three came out in the measured order. From the stack with no layer, which wasn't the check's zero, they were 0.20 V off. The measured values were interpolated or scaled from other doses, and the other elements and quantities are unchecked at this one. No measured shift was compared for Ge. No measured shift was compared for Lu.", "limits": "There is no silicon channel, gate metal or fixed charge, and the layer was put at the interface by hand. The potentials have no explicit long-range electrostatics. PET-MAD's energies favour large dipoles more than r²SCAN's do, so it probably exaggerates differences between layers. The slab's free faces can set its gap. The melt's height is fixed by an assumed volume for each oxide, which the added thickness mostly repeats.", "note": "This is one small glass. Its step scatters from glass to glass by 0.6 to 1.2 V, depending on the layer, so only the mean of many is a prediction. A state's shares are as the DFT code divides it among the atoms, and another division would give other shares.", "zero_of_the_shifts": "The blank only adds HfO₂ to HfO₂, which should shift nothing, yet its vacuum step lies 0.41 ± 0.05 V from that of the stack with no layer, for an unknown cause. So the zero of these shifts is unsure by about that much, and those from the blank were mostly more negative than the measured ones. This layer's mean shift is negative from the blank and positive from the stack with no layer, so the calculation doesn't show which way it moves a threshold.", "threshold_shift_of_all_cells_V": {"mean": -0.181, "standard_error": 0.082, "cells": 127, "mean_from_the_stack_with_no_layer": 0.219}, "r2SCAN": {"vacuum_step_hafnia_less_silica_eV": -2.587, "slab_gap_eV": 3.428, "highest_filled_state_shares": {"O": 0.92, "Si": 0.03, "Hf": 0.0, "Lu": 0.05, "Ge": 0.0}, "lowest_empty_state_shares": {"O": 0.5, "Si": 0.0, "Hf": 0.24, "Lu": 0.02, "Ge": 0.24}, "threshold_shift_V": 1.441, "largest_force_left_eV_per_angstrom": 0.115, "dopants": {"Ge": {"effective_coordination_number": 4.12, "oxygen_bond_angstrom": 1.769, "share_of_its_oxygens_on_Si": 0.19, "share_of_its_oxygens_on_Hf": 0.43}, "Lu": {"effective_coordination_number": 5.36, "oxygen_bond_angstrom": 2.22, "share_of_its_oxygens_on_Si": 0.37, "share_of_its_oxygens_on_Hf": 0.44}}, "Si_O_Si_bridges": 42, "oxygens_on_one_Si": 12, "O_O_bonds": 0}, "structure_from_the_learned_potentials": {"cell_angstrom": [10.5, 10.5, 30.0], "elements": "O Si Si O O Si Si O O Si O O Si O O O O O Si O O O O O O O O O Si O O Si O O O Si Si O O O Si O O O Si O O Si O O Si Si Si O Si O O O O Si O O Si Si Si O Si Si O O O O O O Hf O Hf Hf O O O O Hf Hf O Hf O O O O O O Hf Hf O O Hf Hf O O Hf O O Hf Hf O O O O Hf Hf O O Hf O O Hf O O O O O Hf O O Hf O Hf O Hf O O O O Hf O O O Hf O O O O Hf O O Lu O O O O Ge O O O O Lu O O Ge O Lu O O O O Ge Lu O Lu Ge Lu O Ge O O Ge", "tags": "011101000001011010001111010101010000000011110111101000111001010111011001112211222121221112221211221122122221111211211122121212111222221211221121111111111111111111111111111111111", "positions_angstrom": [[0.079, 10.281, 7.544], [6.744, 2.138, 13.35], [6.864, 5.681, 10.55], [1.382, 3.636, 9.716], [1.404, 2.57, 7.34], [7.018, 3.209, 8.989], [5.028, 10.358, 6.908], [2.867, 2.865, 5.23], [10.083, 4.404, 7.564], [9.795, 4.608, 5.952], [2.537, 8.238, 8.312], [8.444, 3.167, 9.809], [1.362, 2.436, 5.719], [8.923, 8.319, 11.702], [4.6, 0.25, 10.878], [9.0, 10.304, 5.385], [7.636, 6.927, 9.878], [5.268, 10.115, 8.487], [1.043, 3.939, 8.14], [8.203, 4.44, 5.601], [8.745, 9.124, 9.082], [5.579, 6.199, 11.367], [3.866, 2.742, 10.252], [0.828, 9.15, 10.022], [4.459, 1.349, 6.605], [0.458, 0.405, 12.221], [0.972, 0.906, 5.328], [4.425, 8.194, 10.135], [0.024, 10.211, 5.906], [0.724, 8.352, 13.392], [4.045, 9.175, 6.375], [5.061, 1.795, 10.785], [6.815, 3.069, 7.384], [0.403, 8.743, 5.385], [2.076, 5.134, 7.745], [9.358, 0.05, 8.596], [3.682, 5.298, 7.967], [0.218, 3.483, 5.192], [10.279, 6.094, 5.502], [7.656, 1.917, 5.265], [4.172, 6.721, 10.742], [0.402, 6.354, 15.57], [7.801, 4.899, 11.603], [4.739, 3.962, 16.797], [0.621, 7.326, 6.125], [3.781, 5.63, 9.577], [5.548, 2.188, 12.27], [5.247, 9.559, 10.003], [6.716, 9.304, 10.634], [2.228, 7.192, 5.915], [0.659, 0.134, 10.668], [4.264, 2.882, 6.076], [7.805, 0.562, 6.13], [8.265, 0.832, 7.675], [8.665, 3.534, 11.404], [6.216, 1.991, 9.685], [6.414, 4.676, 9.355], [6.435, 10.212, 6.126], [4.238, 3.925, 7.333], [0.374, 5.276, 14.38], [4.31, 6.599, 7.214], [0.954, 6.593, 10.037], [3.308, 7.849, 6.924], [2.302, 2.524, 10.577], [1.101, 7.842, 9.044], [9.867, 0.82, 9.892], [7.058, 3.302, 5.813], [8.041, 8.42, 10.353], [3.086, 6.786, 11.924], [5.545, 3.432, 5.196], [0.199, 7.421, 7.71], [10.194, 3.655, 11.811], [9.613, 7.405, 21.086], [4.152, 5.342, 19.156], [4.122, 3.736, 23.282], [0.241, 3.739, 24.757], [5.445, 5.796, 17.458], [2.978, 7.258, 19.341], [5.538, 5.491, 22.8], [3.008, 5.486, 22.994], [2.682, 0.235, 24.805], [4.183, 2.111, 19.19], [6.786, 1.985, 24.383], [0.395, 5.617, 20.678], [8.26, 5.486, 22.995], [6.787, 8.984, 24.383], [2.097, 2.998, 12.101], [1.855, 8.976, 19.1], [7.296, 1.633, 19.661], [7.932, 7.234, 24.807], [5.491, 3.739, 24.755], [5.535, 1.989, 22.797], [2.773, 3.683, 18.8], [1.537, 8.983, 24.384], [6.996, 0.699, 14.093], [9.635, 3.643, 21.031], [1.537, 5.485, 24.385], [4.124, 7.236, 23.284], [1.634, 7.251, 20.977], [6.277, 7.552, 18.452], [1.537, 1.985, 24.383], [0.241, 0.239, 24.756], [4.372, 3.754, 21.214], [9.374, 3.736, 23.283], [9.373, 7.237, 23.283], [0.24, 7.24, 24.759], [0.286, 1.99, 22.799], [9.668, 1.658, 19.084], [9.544, 9.265, 19.146], [8.317, 3.611, 19.388], [5.634, 8.738, 20.673], [3.009, 8.985, 22.995], [7.294, 9.543, 19.959], [5.675, 5.352, 20.662], [7.932, 0.234, 24.805], [1.69, 1.768, 18.812], [8.221, 7.533, 19.326], [8.475, 8.083, 14.424], [2.682, 7.233, 24.807], [3.008, 1.988, 22.994], [9.587, 0.295, 21.188], [8.259, 8.986, 22.995], [3.084, 0.273, 19.334], [2.683, 3.735, 24.808], [3.805, 7.087, 17.34], [9.373, 0.237, 23.282], [4.342, 9.067, 19.143], [5.547, 2.141, 20.707], [4.607, 0.231, 21.05], [4.122, 0.236, 23.282], [5.49, 0.24, 24.756], [0.288, 5.49, 22.8], [8.259, 1.987, 22.993], [5.49, 7.239, 24.758], [0.524, 8.999, 20.664], [0.287, 8.989, 22.799], [1.694, 0.286, 20.909], [1.594, 3.799, 20.454], [6.788, 5.485, 24.384], [5.538, 8.989, 22.8], [4.302, 7.17, 21.044], [6.898, 7.043, 20.865], [7.933, 3.735, 24.807], [0.554, 1.99, 20.618], [1.483, 5.904, 18.891], [9.068, 0.915, 16.178], [10.453, 5.461, 17.391], [8.749, 7.178, 17.284], [3.992, 1.699, 15.024], [1.548, 3.848, 17.293], [10.492, 3.757, 14.79], [2.922, 0.393, 15.574], [6.74, 4.915, 18.787], [1.834, 5.428, 13.671], [6.217, 1.406, 16.727], [3.411, 0.09, 17.267], [4.852, 8.889, 16.995], [6.88, 3.747, 20.96], [9.927, 5.948, 13.128], [8.564, 0.288, 19.696], [8.115, 2.473, 12.542], [2.472, 7.536, 13.866], [9.306, 5.648, 19.372], [1.931, 1.03, 10.16], [6.259, 6.826, 15.878], [1.361, 1.121, 15.293], [9.649, 7.72, 13.171], [0.58, 2.154, 13.349], [3.41, 9.257, 15.031], [1.272, 5.214, 11.534], [7.468, 0.542, 15.79], [0.127, 2.177, 16.96], [9.219, 3.722, 17.58], [7.756, 7.756, 15.96], [6.985, 9.374, 16.311], [6.335, 3.18, 14.55], [5.252, 2.605, 15.832]]}, "structure_after_r2SCAN": {"cell_angstrom": [10.5, 10.5, 30.0], "elements": "O Si Si O O Si Si O O Si O O Si O O O O O Si O O O O O O O O O Si O O Si O O O Si Si O O O Si O O O Si O O Si O O Si Si Si O Si O O O O Si O O Si Si Si O Si Si O O O O O O Hf O Hf Hf O O O O Hf Hf O Hf O O O O O O Hf Hf O O Hf Hf O O Hf O O Hf Hf O O O O Hf Hf O O Hf O O Hf O O O O O Hf O O Hf O Hf O Hf O O O O Hf O O O Hf O O O O Hf O O Lu O O O O Ge O O O O Lu O O Ge O Lu O O O O Ge Lu O Lu Ge Lu O Ge O O Ge", "tags": "011101000001011010001111010101010000000011110111101000111001010111011001112211222121221112221211221122122221111211211122121212111222221211221121111111111111111111111111111111111", "positions_angstrom": [[0.079, 10.281, 7.544], [6.709, 2.203, 13.183], [6.837, 5.688, 10.522], [1.363, 3.611, 9.704], [1.404, 2.57, 7.34], [7.009, 3.216, 8.969], [5.028, 10.358, 6.908], [2.867, 2.865, 5.23], [10.083, 4.404, 7.564], [9.795, 4.608, 5.952], [2.537, 8.238, 8.312], [8.449, 3.197, 9.75], [1.362, 2.436, 5.719], [8.962, 8.344, 11.579], [4.624, 0.28, 10.89], [9.0, 10.304, 5.385], [7.61, 6.913, 9.821], [5.268, 10.115, 8.487], [1.043, 3.939, 8.14], [8.203, 4.44, 5.601], [8.717, 9.12, 9.017], [5.574, 6.231, 11.356], [3.83, 2.717, 10.12], [0.805, 9.13, 9.998], [4.459, 1.349, 6.605], [0.478, 0.385, 12.19], [0.972, 0.906, 5.328], [4.37, 8.23, 10.171], [0.024, 10.211, 5.906], [0.695, 8.356, 13.334], [4.045, 9.175, 6.375], [5.044, 1.824, 10.691], [6.815, 3.069, 7.384], [0.403, 8.743, 5.385], [2.076, 5.134, 7.745], [9.358, 0.05, 8.596], [3.682, 5.298, 7.967], [0.218, 3.483, 5.192], [10.279, 6.094, 5.502], [7.656, 1.917, 5.265], [4.159, 6.743, 10.75], [0.291, 6.431, 15.404], [7.773, 4.905, 11.574], [4.595, 4.075, 16.459], [0.621, 7.326, 6.125], [3.76, 5.647, 9.587], [5.519, 2.378, 12.124], [5.234, 9.569, 10.004], [6.7, 9.282, 10.613], [2.228, 7.192, 5.915], [0.655, 0.105, 10.637], [4.264, 2.882, 6.076], [7.805, 0.562, 6.13], [8.265, 0.832, 7.675], [8.661, 3.572, 11.331], [6.23, 1.968, 9.627], [6.364, 4.659, 9.36], [6.435, 10.212, 6.126], [4.238, 3.925, 7.333], [0.274, 5.296, 14.26], [4.31, 6.599, 7.214], [0.977, 6.588, 10.018], [3.308, 7.849, 6.924], [2.29, 2.475, 10.512], [1.105, 7.836, 9.026], [9.85, 0.807, 9.905], [7.058, 3.302, 5.813], [8.018, 8.411, 10.277], [3.078, 6.762, 11.946], [5.545, 3.432, 5.196], [0.199, 7.421, 7.71], [10.188, 3.705, 11.738], [9.243, 7.519, 20.801], [3.815, 5.472, 18.838], [3.726, 3.846, 22.982], [-0.156, 3.848, 24.456], [5.125, 5.912, 17.148], [2.627, 7.389, 19.03], [5.142, 5.601, 22.499], [2.612, 5.596, 22.694], [2.286, 0.344, 24.505], [3.863, 2.228, 18.898], [6.39, 2.095, 24.082], [0.05, 5.734, 20.4], [7.863, 5.596, 22.694], [6.391, 9.094, 24.083], [2.086, 2.927, 12.04], [1.503, 9.106, 18.805], [6.955, 1.748, 19.407], [7.535, 7.344, 24.506], [5.095, 3.849, 24.454], [5.139, 2.098, 22.497], [2.453, 3.795, 18.625], [1.141, 9.093, 24.084], [6.811, 0.72, 13.863], [9.246, 3.72, 20.746], [1.141, 5.594, 24.085], [3.727, 7.346, 22.984], [1.276, 7.389, 20.696], [5.934, 7.654, 18.187], [1.14, 2.095, 24.082], [-0.155, 0.348, 24.456], [3.977, 3.87, 20.895], [8.978, 3.846, 22.982], [8.977, 7.347, 22.983], [-0.156, 7.35, 24.458], [-0.11, 2.099, 22.499], [9.332, 1.716, 18.785], [9.177, 9.346, 18.854], [7.955, 3.721, 19.096], [5.283, 8.838, 20.387], [2.613, 9.095, 22.694], [6.924, 9.658, 19.663], [5.314, 5.472, 20.358], [7.536, 0.344, 24.505], [1.361, 1.882, 18.58], [7.873, 7.61, 19.046], [8.347, 8.097, 14.21], [2.285, 7.342, 24.507], [2.612, 2.097, 22.693], [9.2, 0.394, 20.899], [7.862, 9.096, 22.694], [2.742, 0.376, 19.066], [2.287, 3.845, 24.508], [3.491, 7.218, 16.998], [8.976, 0.346, 22.981], [3.99, 9.152, 18.874], [5.195, 2.252, 20.414], [4.228, 0.346, 20.758], [3.726, 0.346, 22.982], [5.094, 0.35, 24.455], [-0.108, 5.6, 22.5], [7.863, 2.097, 22.692], [5.094, 7.349, 24.458], [0.163, 9.114, 20.366], [-0.109, 9.099, 22.498], [1.316, 0.383, 20.644], [1.21, 3.915, 20.223], [6.391, 5.594, 24.084], [5.141, 9.099, 22.5], [3.929, 7.276, 20.747], [6.535, 7.153, 20.597], [7.537, 3.844, 24.507], [0.172, 2.086, 20.337], [1.135, 6.034, 18.641], [8.897, 0.982, 15.877], [10.129, 5.542, 17.148], [8.427, 7.201, 17.03], [3.878, 1.79, 14.763], [1.285, 3.979, 17.102], [10.312, 3.81, 14.72], [2.785, 0.52, 15.338], [6.414, 5.055, 18.512], [1.771, 5.364, 13.639], [6.048, 1.457, 16.509], [3.196, 0.23, 17.044], [4.625, 9.013, 16.745], [6.496, 3.865, 20.677], [9.884, 5.966, 12.995], [8.207, 0.383, 19.389], [8.132, 2.464, 12.44], [2.404, 7.493, 13.895], [8.958, 5.736, 19.126], [1.92, 0.984, 10.092], [5.968, 6.953, 15.59], [1.218, 1.239, 15.136], [9.625, 7.728, 13.052], [0.452, 2.185, 13.21], [3.299, 9.382, 14.844], [1.341, 5.197, 11.468], [7.288, 0.591, 15.55], [-0.117, 2.292, 16.692], [8.905, 3.804, 17.34], [7.501, 7.816, 15.674], [6.796, 9.439, 16.082], [6.348, 3.232, 14.405], [5.142, 2.684, 15.579]]}, "run_times": ["melt and quench of 2 cells with the learned potential PET-MAD, 64 runs (177 atoms): 4,263 to 6,006 s each on 4 vCPUs (AMD EPYC).", "r²SCAN relaxation, 127 runs (177 atoms): 154 to 1,325 s each on 16 vCPUs (AMD EPYC, Intel Xeon).", "HSE06 single point, 4 runs (177 atoms): 616 to 988 s each on 16 vCPUs (AMD EPYC, Intel Xeon).", "r²SCAN relaxation (177 atoms): 655 s on 16 vCPUs (Intel Xeon)."]}